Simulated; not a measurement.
{"material": "amorphous Sb₃₁As₁₂Se₅₂Te₅", "nominal_atomic_percent": {"As": 12.0, "Sb": 31.0, "Se": 52.0, "Te": 5.0}, "how_its_cells_were_made": "A learned potential (a NEP) cooled 6 melts of about 100 atoms (starting temperature 1200 K) at 0.7 to 2.1 K/ps, under 0.3 GPa, and another, PET-MAD, annealed them. VASP, in r²SCAN+rVV10 without spin, then relaxed each glass's atoms and volume at 0 K. The melts were cooled under a load, which was chosen to bring six trial glasses near their measured densities. So fast a quench leaves more disorder than a real glass has, and the composition may really crystallise or unmix.", "cell": "Number 6 of 6. One cell's values scatter about the glass's.", "atoms_in_the_cell": {"As": 12, "Sb": 32, "Se": 53, "Te": 5}, "structure": {"method": "A learned potential's quench, last relaxed in r²SCAN+rVV10 by our DFT code.", "cubic_cell_side_angstrom": 14.614, "positions_angstrom": {"As": [[3.13, 3.87, 12.95], [12.07, 3.69, 13.03], [10.77, 12.95, 11.5], [1.76, 13.3, 1.22], [10.88, 4.47, 5.53], [7.92, 2.44, 6.12], [10.46, 3.87, 3.12], [0.89, 0.96, 0.97], [5.99, 9.22, 10.01], [1.19, 9.7, 6.27], [4.4, 0.82, 6.97], [13.2, 3.84, 0.7]], "Sb": [[10.35, 8.66, 14.32], [10.6, 13.33, 6.75], [14.04, 7.53, 2.04], [13.03, 0.64, 13.11], [6.22, 5.83, 11.5], [2.32, 8.87, 9.49], [8.75, 10.33, 9.99], [8.53, 4.42, 14.03], [6.54, 10.94, 5.15], [13.73, 13.75, 3.78], [2.95, 12.61, 9.0], [6.64, 0.1, 5.66], [5.44, 4.31, 4.8], [2.95, 5.86, 1.68], [11.79, 6.67, 10.36], [2.31, 2.18, 4.13], [4.13, 8.14, 4.4], [7.59, 11.59, 14.01], [8.28, 0.59, 9.54], [13.59, 4.02, 5.96], [4.11, 11.52, 12.21], [2.42, 1.68, 10.13], [10.23, 11.58, 3.19], [6.95, 0.96, 13.15], [4.38, 13.97, 1.02], [1.06, 5.38, 9.78], [1.27, 8.56, 13.15], [8.37, 7.78, 2.8], [13.24, 11.74, 0.04], [13.28, 8.9, 5.52], [10.1, 7.91, 7.44], [0.39, 0.63, 6.88]], "Se": [[1.93, 3.12, 8.11], [13.8, 12.88, 6.27], [3.77, 6.0, 13.81], [1.85, 7.57, 7.29], [0.22, 5.6, 0.38], [14.31, 2.77, 3.74], [4.79, 8.99, 12.11], [4.65, 10.39, 8.37], [9.86, 5.76, 8.82], [0.14, 7.89, 10.83], [9.1, 8.45, 11.65], [8.02, 13.25, 7.8], [2.9, 2.23, 1.52], [4.21, 4.25, 10.82], [1.56, 11.07, 12.34], [6.63, 2.82, 0.27], [11.22, 5.9, 12.85], [10.81, 8.73, 2.47], [8.39, 4.99, 2.73], [0.64, 14.43, 9.35], [5.27, 6.98, 2.34], [0.88, 4.04, 12.0], [10.17, 10.91, 5.75], [10.28, 2.51, 14.21], [10.6, 11.3, 14.39], [7.82, 13.96, 0.4], [4.85, 11.39, 0.12], [1.04, 0.67, 13.2], [4.4, 0.22, 13.19], [11.18, 11.34, 9.78], [1.97, 8.31, 1.77], [4.7, 0.38, 9.33], [12.74, 1.81, 7.14], [13.49, 8.98, 13.97], [10.77, 0.44, 10.31], [11.71, 5.4, 1.74], [4.3, 10.67, 3.85], [3.29, 13.14, 6.54], [7.86, 8.1, 0.24], [13.17, 13.03, 11.8], [13.2, 4.66, 9.45], [5.89, 6.95, 9.16], [14.59, 6.81, 4.61], [1.83, 13.55, 3.61], [5.44, 1.83, 3.86], [9.51, 2.11, 7.83], [0.81, 10.79, 8.45], [2.87, 4.67, 4.88], [12.36, 14.28, 0.76], [7.5, 12.27, 11.43], [7.66, 10.96, 2.79], [10.66, 6.82, 5.14], [12.63, 8.43, 8.0]], "Te": [[5.93, 3.53, 7.5], [10.2, 14.45, 4.21], [6.58, 8.17, 5.88], [8.18, 3.87, 11.2], [13.54, 11.09, 2.84]]}}, "density": {"method": "The volume that VASP's r²SCAN+rVV10 gave after the learned potential's quench.", "known_error": "It was about 4% under the measured density in 32 chalcogenide glasses and films.", "g_per_cm3": 5.12}, "thermal_conductivity": {"method": "Calculated by the harmonic theory of Allen and Feldman, in r²SCAN+rVV10 without spin, by our plane-wave PAW DFT code. That relaxed the cell's atoms again at its volume, to 0.003 eV/Å, and found its force constants by perturbation theory, at 300 eV and Γ. They were interpolated to 4×4×4 wavevectors, with the long-ranged forces of the Born charges. A mode's diffusivity sums its couplings to the others by the heat flux, and we gave that sum's delta function a Gaussian's standard deviation of 0.32 meV, which is four spacings of the lower half of the modes. The modes have Bose–Einstein statistics, and the structure is frozen at every temperature. Anharmonicity, the long free paths of sound waves, any electrons' heat and a film's interfaces are left out.", "known_error": "It usually reads low, and it failed its check on changes. For about 35 chalcogenide glasses and films at room temperature, it gave a median of about 0.75 of the measured value, and 0.6 to 1.15 for eight in ten. Most bulk selenides read about 0.7, as did Ge₂Sb₂Te₅, the best-measured film, while one laboratory's films and two Te-rich glasses mostly read high. It followed the changes among bulk Ge–Ga–Se glasses, but among like tellurides it did worse than assuming none. Other temperatures are unchecked, and many such glasses soften or crystallise below 600 K.", "cautions": ["Some of these results are doubtful; see the notes after them."], "at_300_k_w_per_m_k": 0.168, "along_x_y_and_z_at_300_k_w_per_m_k": [0.17, 0.167, 0.168], "by_temperature_w_per_m_k": {"100 K": 0.153, "150 K": 0.162, "200 K": 0.165, "250 K": 0.167, "300 K": 0.168, "400 K": 0.169, "500 K": 0.17, "600 K": 0.17}, "notes_on_the_results": {"cautions": ["In this cell, some interpolated modes away from Γ are imaginary, and are left out."]}}, "dielectric_response": {"method": "Perturbation theory in r²SCAN+rVV10 by our DFT code, on one shifted k-point, with the ions' part from the harmonic modes at Γ. One soft mode can dominate that part in a cell.", "known_error": "These weren't checked against measurements, and defect levels in a quenched cell's gap can inflate them. In 99 chalcogenide cells the electronic constant was a median 6% above that of a method in VASP, and the static one 9%.", "electronic_dielectric_constant": 10.8, "static_dielectric_constant": 27.7, "mean_born_charges_e": {"As": 1.24, "Sb": 3.15, "Se": -1.98, "Te": -2.11}}, "notes_on_the_results": {"remarks": ["1 of the 6 melts showed Bragg peaks at first, and ended amorphous only when cooled again, faster."]}, "run_times": ["r²SCAN+rVV10 relaxation, perturbation theory with a field and Allen–Feldman sums in our DFT code (102 atoms): 1,185 s on 16 vCPUs (AMD EPYC)."]}